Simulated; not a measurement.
{"formula": "Rb2Nb3Cl9", "space_group": "C2/m", "property": "Bader charges", "method": {"name": "r²SCAN+rVV10, with Bader's analysis of the density", "program": "our DFT code", "known_error": "In our tests on over 100 crystals, our DFT code's and VASP's mean charges of an element differed by 0.01 e in the median, and by about 0.3 e at most, in perchlorates, where our DFT code's match a calculation with all the electrons."}, "notes": ["Sites are numbered by element in the order of the structure's list, and are given only where an element's atoms differ by 0.05 e or more.", "A Bader charge is not an oxidation state: in a salt it's usually smaller, and in an alloy it also counts how the atoms share the space.", "Our own script averages the atoms' charges, and gives any maximum of the density on a bond between two like atoms of a non-metal or metalloid to those atoms.", "The remaining notes are on the crystal's structure and ground state.", "The gap of a halide in r²SCAN+rVV10 is typically 25 to 35% too narrow, by our tests."], "structure": {"cell": {"a": 10.658, "b": 16.055, "c": 9.654, "beta": 117.75}, "sites": [["Rb", "8j", 0.0988, 0.1551, 0.322], ["Nb", "4i", 0.3973, 0, 0.1376], ["Nb", "8j", 0.1367, 0.4091, 0.1413], ["Cl", "4g", 0, 0.2849, 0], ["Cl", "4i", 0.1738, 0, 0.6653], ["Cl", "4i", 0.2683, 0, 0.3039], ["Cl", "8j", 0.0399, 0.3918, 0.3262], ["Cl", "8j", 0.1914, 0.2056, 0.681], ["Cl", "8j", 0.218, 0.1083, 0.9953]], "relaxed_in": "r²SCAN+rVV10", "starting_structure": "a calculated one from the Materials Project"}, "values": {"mean_charges_e": {"Rb": 0.87, "Nb": 1.39, "Cl": -0.66}, "charges_of_unlike_sites_e": {"Nb1": 1.43, "Nb2": 1.37, "Cl1": -0.63, "Cl2": -0.65, "Cl3": -0.72, "Cl4": -0.6, "Cl5": -0.73, "Cl6": -0.63}, "mean_basin_volumes_Å3": {"Rb": 27.9, "Nb": 13.8, "Cl": 29.4}}, "ground_state": {"method": "r²SCAN+rVV10", "program": "our DFT code", "energy_above_hull_meV_per_atom": 0, "magnetic_order": "none"}, "run_times": {"this_property": ["Our DFT code, r²SCAN+rVV10 single point with Bader charges (28 atoms, 60 k-points): 31 s on 16 vCPUs (AMD EPYC)."]}}